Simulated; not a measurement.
{"material": "Pm-3m VRh₃(100) on R-3m HgIn(01-12)", "family": "joints between two conductors", "design": {"substrate": "HgIn", "film": "VRh3", "fit": 1}, "method": "One abrupt interface between two stoichiometric slabs in vacuum, at 0 K, with the film strained to the substrate. Each crystal was relaxed beforehand in r²SCAN+rVV10 in VASP. The learned potential PET-MAD ranked its faces and endings, and with D3 chose the arrangement, and but for a ferromagnet set the film's thinning and inner displacements and each slab's far face, which DFT holds as they are. r²SCAN+rVV10 in our DFT code (PAW, 480 eV, dipole correction) relaxed up to 6 Å on each side of the interface, and the same atoms of each slab alone, for up to three pairs of endings. The values are those of the pair with the highest work of separation less what its two cuts cost in the potential.", "check_against_measurements": {"summary": "The works were compared with published values for 30 pairs. The 6 pairs of solid elements, whose values rest on estimated surface energies, were 0.27 J/m² off (root mean square), but the 24 of a metal on a carbide, nitride or boride, mostly measured as liquid drops and then raised by 28% (the median by which the solid metals' calculated surface energies exceed their liquids' measured surface tensions), were 1.3 J/m² too high on average, and their differences hardly beat predicting none (1.15 against 1.26 J/m²). The work functions of 41 faces, nearly all of elements, were 0.31 eV off, and 0.11 eV too low on average. Works between other compounds, and the distance, are unchecked. About a fifth of the library was added after this comparison: most of its magnets, ordered alloys and semimetals, every crystal of over 24 atoms, and those with Pr, Nd or a noble gas.", "properties": {"work of separation": {"bar": "missed, with an error in a change of 1.18 J/m², against a bar of 0.45 and 1.44 for predicting no change", "least_change_taken_as_resolved": "1.45 J/m²"}, "contact potential": {"bar": "missed, with an error in a change of 0.41 eV, against a bar of 0.30 and 0.82 for predicting no change", "least_change_taken_as_resolved": "0.45 eV"}}}, "known_limit": "Where a line on other endings gives only their values, their warnings weren't printed. Such an ending may have a field, charge in its bands, next to no gap or rearranged atoms, as about half of those in a test of junctions did.", "warnings": ["Nothing tests whether the two crystals would react, or whether this interface could be grown. Other faces, endings or oxygen contents can give very different values."], "substrate": {"formula": "HgIn", "space_group": "R-3m", "lattice_lengths_A": [3.67, 3.67, 12.975], "face": "(01-12)", "cells_in_the_ending": 1, "outer_planes_before_relaxing": "HgIn, HgIn at 2.9 Å", "bare_work_function_eV": 3.97}, "film": {"formula": "VRh3", "space_group": "Pm-3m", "lattice_lengths_A": [3.769, 3.769, 3.769], "face": "(100)", "cells_in_the_ending": 1, "outer_planes_before_relaxing": "Rh₂, VRh at 1.9 Å", "bare_work_function_eV": 4.7}, "fit": "4 cells of VRh₃(100) on 3 of HgIn(01-12), with [010] along [2-1-10], in 53.0 Å² and 94 atoms; the film is strained by −2.6% and −4.2% in the plane and +3.0% along its normal", "values": {"work_of_separation_J_per_m2": 2.89, "shortest_distance_across_A": 2.65, "contact_potential_eV": 0.73}, "standard_errors": {"work_of_separation_J_per_m2": 0.01, "contact_potential_eV": 0.21, "shortest_distance_across_A": 0.06}, "definitions": {"work_of_separation_J_per_m2": "The energy to part the interface into two relaxed slabs, with the film still strained.", "shortest_distance_across_A": "The shortest distance between an atom of the substrate and one of the film.", "contact_potential_eV": "The film's work function less the substrate's, on the bare faces that join.", "standard_errors": "Rough allowances for tied endings, a field in a slab or charge in r²SCAN's bands. They aren't statistical, and leave out the method's own error."}, "search": ["the learned potential PET-MAD, with D3's dispersion, relaxed 32 placings of 2 pairs of endings, and has a work of separation of 2.94 J/m² for this one", "HgIn ends, before relaxing and in one cell of its face, in HgIn, HgIn at 2.9 Å", "VRh₃ ends, before relaxing and in one cell of its face, in Rh₂, VRh at 1.9 Å"], "other_endings": ["in the same DFT with VRh₃ ending in VRh, Rh₂ at 1.9 Å, which ranks 0.03 J/m² behind: contact potential +1.14 eV and work of separation 2.86 J/m²", "another pair of endings ties with the first, in this ranking or in the potential's alone, so its values could have come first"], "bonding": "shortest distance across 2.65 Å (Rh–In, the film's atom first); contacts within 1.17 times their covalent radii and 0.7 Å of both atoms' shortest: Rh–In 22.6 per nm² at 2.65–3.04 Å, Rh–Hg 22.6 per nm² at 2.73–3.14 Å", "structure": {"cell_A": [[3.67, 0.0, 0.0], [0.0, 14.448, 0.0], [0.0, 0.0, 40.32]], "symbols": "Hg In Hg In Hg In Hg In Hg In Hg In Hg In Hg In Hg In Hg In Hg In Hg In Hg In Hg In Hg In V Rh Rh Rh V Rh Rh Rh V Rh Rh Rh V Rh Rh Rh V Rh Rh Rh V Rh Rh Rh V Rh Rh Rh V Rh Rh Rh V Rh Rh Rh V Rh Rh Rh V Rh Rh Rh V Rh Rh Rh V Rh Rh Rh V Rh Rh Rh V Rh Rh Rh V Rh Rh Rh", "substrate_atoms": 30, "positions_from_the_learned_potential_A": [[0.01, 4.58, 6.61], [1.85, 2.18, 6.93], [1.82, 0.67, 9.58], [3.66, 3.11, 9.66], [0.0, 2.02, 12.42], [1.84, 4.43, 12.42], [1.86, 3.62, 15.25], [3.6, 1.19, 15.23], [0.78, 0.36, 17.94], [2.64, 2.59, 18.0], [0.01, 9.4, 6.61], [1.85, 6.99, 6.93], [1.82, 5.49, 9.58], [3.66, 7.92, 9.66], [0.0, 6.84, 12.42], [1.84, 9.24, 12.42], [1.77, 8.43, 15.25], [3.67, 6.03, 15.31], [0.79, 4.82, 17.94], [0.87, 7.62, 18.05], [0.01, 14.21, 6.61], [1.85, 11.81, 6.93], [1.82, 10.3, 9.58], [3.66, 12.74, 9.66], [0.0, 11.65, 12.42], [1.84, 14.06, 12.42], [1.82, 13.26, 15.35], [3.62, 10.86, 15.23], [2.71, 9.8, 17.89], [0.88, 11.99, 18.04], [2.69, 2.58, 33.55], [0.84, 0.78, 33.71], [2.68, 0.78, 31.74], [0.84, 2.59, 31.76], [2.68, 2.59, 29.74], [0.84, 0.78, 29.81], [2.68, 0.78, 27.87], [0.84, 2.59, 27.87], [2.68, 2.59, 25.93], [0.84, 0.78, 25.93], [2.68, 0.78, 24.03], [0.84, 2.59, 24.05], [2.67, 2.59, 21.98], [0.84, 0.82, 22.1], [2.67, 0.77, 20.21], [0.83, 2.59, 20.11], [2.69, 13.42, 33.55], [0.84, 11.62, 33.71], [2.68, 11.61, 31.74], [0.84, 13.42, 31.76], [2.68, 13.42, 29.74], [0.84, 11.62, 29.81], [2.68, 11.62, 27.87], [0.84, 13.42, 27.87], [2.68, 13.42, 25.93], [0.84, 11.62, 25.93], [2.68, 11.61, 24.03], [0.84, 13.43, 24.02], [2.68, 13.42, 22.02], [0.85, 11.59, 22.1], [2.68, 11.64, 20.18], [0.84, 13.44, 20.29], [2.69, 9.81, 33.55], [0.84, 8.01, 33.71], [2.68, 8.0, 31.74], [0.84, 9.81, 31.76], [2.68, 9.81, 29.74], [0.84, 8.0, 29.81], [2.68, 8.01, 27.87], [0.84, 9.81, 27.87], [2.68, 9.81, 25.93], [0.84, 8.01, 25.93], [2.68, 8.01, 24.03], [0.84, 9.81, 24.04], [2.68, 9.81, 21.96], [0.84, 8.04, 22.1], [2.68, 7.98, 20.18], [0.85, 9.81, 20.16], [2.69, 6.2, 33.55], [0.84, 4.39, 33.71], [2.68, 4.39, 31.74], [0.84, 6.2, 31.76], [2.68, 6.2, 29.74], [0.84, 4.39, 29.81], [2.68, 4.39, 27.87], [0.84, 6.2, 27.87], [2.68, 6.2, 25.93], [0.84, 4.39, 25.93], [2.68, 4.39, 24.03], [0.84, 6.2, 24.02], [2.68, 6.21, 22.03], [0.84, 4.35, 22.1], [2.67, 4.4, 20.21], [0.85, 6.18, 20.31]], "relaxed_positions_A": [[0.01, 4.58, 6.61], [1.85, 2.18, 6.93], [1.82, 0.67, 9.58], [3.66, 3.11, 9.66], [0.0, 2.02, 12.42], [1.84, 4.43, 12.42], [1.84, 3.56, 15.24], [3.54, 1.13, 15.2], [0.75, 0.35, 17.94], [2.62, 2.59, 18.03], [0.01, 9.4, 6.61], [1.85, 6.99, 6.93], [1.82, 5.49, 9.58], [3.66, 7.92, 9.66], [0.0, 6.84, 12.42], [1.84, 9.24, 12.42], [1.74, 8.35, 15.24], [3.69, 5.97, 15.27], [0.76, 4.82, 17.94], [0.91, 7.63, 18.08], [0.01, 14.21, 6.61], [1.85, 11.81, 6.93], [1.82, 10.3, 9.58], [3.66, 12.74, 9.66], [0.0, 11.65, 12.42], [1.84, 14.06, 12.42], [1.72, 13.17, 15.31], [3.56, 10.79, 15.17], [2.75, 9.81, 17.88], [0.92, 11.99, 18.07], [2.69, 2.59, 33.58], [0.84, 0.79, 33.73], [2.68, 0.78, 31.77], [0.85, 2.59, 31.78], [2.68, 2.59, 29.76], [0.85, 0.79, 29.84], [2.68, 0.79, 27.9], [0.85, 2.59, 27.9], [2.68, 2.59, 25.96], [0.85, 0.79, 25.96], [2.68, 0.79, 24.05], [0.84, 2.59, 24.06], [2.68, 2.6, 22.01], [0.84, 0.83, 22.11], [2.67, 0.79, 20.23], [0.84, 2.6, 20.13], [2.69, 13.43, 33.58], [0.84, 11.63, 33.73], [2.68, 11.62, 31.77], [0.85, 13.43, 31.78], [2.68, 13.43, 29.76], [0.85, 11.62, 29.84], [2.68, 11.62, 27.9], [0.85, 13.43, 27.9], [2.68, 13.43, 25.96], [0.85, 11.62, 25.96], [2.68, 11.62, 24.05], [0.85, 13.43, 24.04], [2.68, 13.42, 22.0], [0.85, 11.6, 22.11], [2.69, 11.64, 20.21], [0.84, 13.44, 20.3], [2.69, 9.82, 33.58], [0.84, 8.01, 33.73], [2.68, 8.01, 31.77], [0.85, 9.82, 31.78], [2.68, 9.82, 29.76], [0.85, 8.01, 29.84], [2.68, 8.01, 27.9], [0.85, 9.82, 27.9], [2.68, 9.82, 25.96], [0.85, 8.01, 25.96], [2.68, 8.01, 24.05], [0.85, 9.82, 24.06], [2.69, 9.82, 21.98], [0.85, 8.04, 22.11], [2.7, 8.0, 20.21], [0.86, 9.82, 20.18], [2.69, 6.2, 33.58], [0.84, 4.4, 33.73], [2.68, 4.4, 31.77], [0.85, 6.2, 31.78], [2.68, 6.21, 29.76], [0.85, 4.4, 29.84], [2.68, 4.4, 27.9], [0.85, 6.21, 27.9], [2.68, 6.21, 25.96], [0.85, 4.4, 25.96], [2.68, 4.4, 24.05], [0.85, 6.2, 24.04], [2.68, 6.22, 22.0], [0.84, 4.36, 22.11], [2.67, 4.4, 20.22], [0.85, 6.19, 20.31]], "largest_force_eV_per_A": 0.015}, "run_times": ["structure search with the learned potential PET-MAD and D3 (94 atoms): 270 s on 16 vCPUs (AMD EPYC).", "r²SCAN+rVV10 relaxation of a slab in our DFT code, 5 runs (30 to 94 atoms): 48 to 290 s each on 16 vCPUs (AMD EPYC).", "r²SCAN+rVV10 single point of a slab in our DFT code, 5 runs (30 to 94 atoms): 24 to 195 s each on 16 vCPUs (AMD EPYC, Intel Xeon)."]}